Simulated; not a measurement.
{"material": "Nb(110) on N-ended Ti₃AlN(111) (antiperovskite structure)", "family": "metal films on conducting carbides and nitrides", "design": {"metal": "Nb(110)", "substrate": "Ti3AlN(111):N"}, "interface": "Nb(110) on N-ended Ti₃AlN(111) (antiperovskite structure)", "metal_structure": "bcc", "model": "A clean film on a clean face, at 0 K. It is strained to a common cell with at least six of its atoms to a layer, and never to a smaller one or a multiple of that, even where the two lattices match, so it usually meets the face at many different sites. The work of adhesion is the work to part them, or twice the metal's surface energy if that is less. The contact angle follows from it by the Young–Dupré equation.", "method": "r²SCAN+rVV10 with PAW at 450 eV, in the DFT code. The learned potential PET-MAD searched for the face's reconstruction and the film's placing, and DFT relaxed the lowest that it found, with the ceramic's lower half held and the film's outer layers rigid. There is no dipole correction. Each material's crystal and surface energy, and an insulator's band edges, were calculated once beforehand, and aren't among this design's timed runs.", "check_against_measurements": {"summary": "The work of adhesion was compared with published wetting, mostly read at second hand (Samsonov 1980, Xiao 1996, Nicholas 1998, Frage 2002, and others). Nearly all is of liquid drops, whose works were divided by 0.78, the median ratio of the liquids' measured tensions to the calculated surface energies. Only six pairs on these crystals were scored, too few for a verdict. Changes between Ag, Cu, Co and Ni on TiN were 0.89 J/m² off, against 1.68 for predicting none. The one change of substrate was 2.7 J/m² off, against a single doubtful angle for Co on ZrN, so the least change is supported only for a change of metal. On TiN and TiC, Ag, Cu, Co and Sn came out 0.5 to 1.2 J/m² too high. Pairs that reacted in the laboratory or were disputed were left out, though some are allowed here, such as Co on TiC. The angle was not scored, and the height is unchecked. Those six are all on the rock salt structure. Two that were found later, Cu on Mo₂C and Ag on Ti₂SnC, were missed by 0.1 and 0.2 J/m². The second was calculated to wet fully, so its value is just twice silver's surface energy. The other structures are unchecked, as are films of Sb, Bi and compounds.", "properties": {"work of adhesion": {"bar": "missed, with an error in a change of 1.30 J/m² where at most 0.45 was allowed, on 4 independent changes where 8 were needed", "least_change_taken_as_resolved": "1.5 J/m²"}}}, "warnings": ["This face's ending names its highest atoms, or an ionic crystal's highest cation, which needn't make up its whole outer plane."], "caution": "Some of these results are doubtful; see the notes after them.", "work_of_adhesion_J_per_m2": 4.29, "work_to_part_J_per_m2": 4.29, "work_to_part_before_sides_relax_J_per_m2": 5.1, "work_to_part_by_PET_MAD_J_per_m2": 4.04, "given_back_as_sides_relax_J_per_m2": {"film": 0.22, "ceramic": 0.6}, "contact_angle_degrees": 43, "metal_surface_energy_J_per_m2": 2.48, "ceramic_surface_energy_mean_of_both_faces_J_per_m2": 2.46, "first_layer_above_highest_ceramic_atom_angstrom": 1.33, "first_layer_to_nearest_ceramic_atom": {"Nb–Ti": {"least_angstrom": 2.8, "mean_angstrom": 2.91, "film_atoms": 12, "film_atoms_near_the_least": 12, "near_means_within_angstrom": 0.35}, "Nb–Al": {"least_angstrom": 2.74, "mean_angstrom": 3.21, "film_atoms": 12, "film_atoms_near_the_least": 6, "near_means_within_angstrom": 0.35}, "Nb–N": {"least_angstrom": 2.04, "mean_angstrom": 2.48, "film_atoms": 12, "film_atoms_near_the_least": 9, "near_means_within_angstrom": 0.35}}, "in_the_top_angstrom_of_a_cell_of_the_bare_face": "1 N, 3 Ti and 1 Al", "area_angstrom2": 87.5, "film_principal_strains": [0.017, -0.0658], "angle_as_laid_between_film_shortest_in_plane_bond_and_face_shortest_repeat_degrees": 0.0, "k_mesh": [5, 2, 1], "crystals": ["Ti₃AlN is indexed in Pm-3m, with a = 4.105 Å, as DFT relaxed it. It started from the Materials Project's entry mp-10675, which PET-MAD relaxed first."], "structure_relaxed_by_PET_MAD": {"cell_angstrom": [[5.805, 0.0, 0.0], [-2.902, 15.082, 0.0], [0.0, 0.0, 28.046]], "elements": ["Ti", "Ti", "Ti", "Ti", "Ti", "Ti", "Ti", "Ti", "Ti", "Al", "Al", "Al", "N", "N", "N", "Ti", "Ti", "Ti", "Ti", "Ti", "Ti", "Ti", "Ti", "Ti", "Al", "Al", "Al", "N", "N", "N", "Ti", "Ti", "Ti", "Ti", "Ti", "Ti", "Ti", "Ti", "Ti", "Al", "Al", "Al", "N", "N", "N", "Ti", "Ti", "Ti", "Ti", "Ti", "Ti", "Ti", "Ti", "Ti", "Al", "Al", "Al", "N", "N", "N", "Nb", "Nb", "Nb", "Nb", "Nb", "Nb", "Nb", "Nb", "Nb", "Nb", "Nb", "Nb", "Nb", "Nb", "Nb", "Nb", "Nb", "Nb", "Nb", "Nb", "Nb", "Nb", "Nb", "Nb", "Nb", "Nb", "Nb", "Nb", "Nb", "Nb", "Nb", "Nb", "Nb", "Nb", "Nb", "Nb", "Nb", "Nb", "Nb", "Nb", "Nb", "Nb", "Nb", "Nb", "Nb", "Nb", "Nb", "Nb"], "positions_angstrom": [[-0.003, 11.725, 5.724], [-0.003, 1.67, 5.724], [2.899, 6.698, 5.724], [1.448, 14.24, 5.719], [1.448, 4.186, 5.719], [-1.454, 9.213, 5.719], [-1.456, 14.24, 5.721], [4.349, 4.186, 5.721], [1.447, 9.213, 5.721], [2.9, 11.726, 5.5], [2.9, 1.672, 5.5], [-0.003, 6.699, 5.5], [-0.002, 13.405, 6.836], [-0.002, 3.35, 6.836], [2.901, 8.377, 6.836], [2.902, 10.059, 8.025], [2.902, 0.004, 8.025], [-0.001, 5.032, 8.025], [-1.456, 12.564, 8.024], [4.348, 2.51, 8.024], [1.446, 7.537, 8.024], [1.455, 12.564, 8.024], [1.455, 2.509, 8.024], [-1.448, 7.536, 8.024], [-0.001, 10.053, 7.974], [2.901, 15.08, 7.974], [2.901, 5.026, 7.974], [2.902, 11.73, 9.207], [2.902, 1.676, 9.207], [0.0, 6.703, 9.207], [2.956, 13.436, 10.336], [2.827, 3.36, 10.383], [0.002, 8.366, 10.403], [1.481, 10.896, 10.39], [1.426, 0.901, 10.4], [4.314, 5.849, 10.401], [-1.423, 10.91, 10.422], [4.308, 0.826, 10.451], [1.398, 5.873, 10.411], [0.048, 13.395, 10.362], [-0.064, 3.349, 10.408], [2.925, 8.374, 10.376], [0.047, 10.053, 11.591], [2.983, 15.098, 11.593], [2.75, 5.025, 11.611], [0.233, 11.643, 12.872], [-0.174, 1.568, 12.94], [2.913, 6.663, 12.834], [1.649, 14.116, 12.681], [1.328, 4.114, 12.916], [-1.303, 9.174, 12.849], [-1.274, 14.153, 12.69], [4.174, 4.154, 12.693], [1.553, 9.216, 12.694], [3.112, 11.705, 12.805], [2.726, 1.604, 12.848], [-0.017, 6.668, 12.842], [0.3, 13.446, 13.942], [-0.434, 3.344, 13.977], [2.892, 8.423, 13.917], [6.467, 2.585, 15.525], [9.346, 2.75, 15.216], [8.2, 5.172, 15.336], [7.106, 7.663, 15.21], [5.909, 10.129, 15.371], [4.831, 12.606, 15.36], [3.884, 15.128, 15.249], [5.321, 5.136, 15.244], [4.226, 7.628, 15.36], [8.809, 10.133, 15.26], [7.738, 12.664, 15.241], [6.806, 15.172, 15.221], [5.138, 1.331, 17.77], [8.074, 1.338, 17.773], [7.16, 3.894, 17.818], [6.137, 6.39, 17.765], [5.1, 8.887, 17.787], [4.058, 11.38, 17.818], [3.095, 13.895, 17.762], [10.073, 3.862, 17.778], [9.043, 6.385, 17.754], [8.0, 8.889, 17.764], [6.972, 11.416, 17.755], [6.0, 13.913, 17.768], [6.087, 2.604, 20.215], [8.989, 2.604, 20.215], [8.022, 5.118, 20.215], [7.054, 7.631, 20.215], [6.087, 10.145, 20.215], [5.119, 12.659, 20.215], [4.152, 15.172, 20.215], [5.119, 5.118, 20.215], [4.152, 7.631, 20.215], [8.989, 10.145, 20.215], [8.022, 12.659, 20.215], [7.054, 15.172, 20.215], [5.119, 1.347, 22.546], [8.022, 1.347, 22.546], [7.054, 3.861, 22.546], [6.087, 6.375, 22.546], [5.119, 8.888, 22.546], [4.152, 11.402, 22.546], [3.184, 13.915, 22.546], [9.957, 3.861, 22.546], [8.989, 6.375, 22.546], [8.022, 8.888, 22.546], [7.054, 11.402, 22.546], [6.087, 13.915, 22.546]]}, "structure_relaxed_by_DFT": {"cell_angstrom": [[5.805, 0.0, 0.0], [-2.902, 15.082, 0.0], [0.0, 0.0, 28.046]], "elements": ["Ti", "Ti", "Ti", "Ti", "Ti", "Ti", "Ti", "Ti", "Ti", "Al", "Al", "Al", "N", "N", "N", "Ti", "Ti", "Ti", "Ti", "Ti", "Ti", "Ti", "Ti", "Ti", "Al", "Al", "Al", "N", "N", "N", "Ti", "Ti", "Ti", "Ti", "Ti", "Ti", "Ti", "Ti", "Ti", "Al", "Al", "Al", "N", "N", "N", "Ti", "Ti", "Ti", "Ti", "Ti", "Ti", "Ti", "Ti", "Ti", "Al", "Al", "Al", "N", "N", "N", "Nb", "Nb", "Nb", "Nb", "Nb", "Nb", "Nb", "Nb", "Nb", "Nb", "Nb", "Nb", "Nb", "Nb", "Nb", "Nb", "Nb", "Nb", "Nb", "Nb", "Nb", "Nb", "Nb", "Nb", "Nb", "Nb", "Nb", "Nb", "Nb", "Nb", "Nb", "Nb", "Nb", "Nb", "Nb", "Nb", "Nb", "Nb", "Nb", "Nb", "Nb", "Nb", "Nb", "Nb", "Nb", "Nb", "Nb", "Nb"], "positions_angstrom": [[-0.003, 11.725, 5.724], [-0.003, 1.67, 5.724], [2.899, 6.698, 5.724], [1.448, 14.24, 5.719], [1.448, 4.186, 5.719], [-1.454, 9.213, 5.719], [-1.456, 14.24, 5.721], [4.349, 4.186, 5.721], [1.447, 9.213, 5.721], [2.9, 11.726, 5.5], [2.9, 1.672, 5.5], [-0.003, 6.699, 5.5], [-0.002, 13.405, 6.836], [-0.002, 3.35, 6.836], [2.901, 8.377, 6.836], [2.902, 10.059, 8.025], [2.902, 0.004, 8.025], [-0.001, 5.032, 8.025], [-1.456, 12.564, 8.024], [4.348, 2.51, 8.024], [1.446, 7.537, 8.024], [1.455, 12.564, 8.024], [1.455, 2.509, 8.024], [-1.448, 7.536, 8.024], [-0.001, 10.053, 7.974], [2.901, 15.08, 7.974], [2.901, 5.026, 7.974], [2.902, 11.73, 9.207], [2.902, 1.676, 9.207], [0.0, 6.703, 9.207], [2.958, 13.448, 10.314], [2.809, 3.375, 10.357], [0.023, 8.379, 10.395], [1.476, 10.92, 10.394], [1.409, 0.924, 10.392], [4.327, 5.846, 10.415], [-1.425, 10.907, 10.417], [4.288, 0.843, 10.466], [1.41, 5.895, 10.409], [0.035, 13.4, 10.366], [-0.067, 3.35, 10.408], [2.93, 8.374, 10.383], [0.049, 10.062, 11.58], [2.971, 15.104, 11.568], [2.738, 5.017, 11.593], [0.199, 11.666, 12.857], [-0.149, 1.545, 12.94], [2.916, 6.645, 12.825], [1.632, 14.095, 12.64], [1.311, 4.096, 12.876], [-1.284, 9.15, 12.825], [-1.314, 14.14, 12.67], [4.155, 4.128, 12.677], [1.577, 9.238, 12.693], [3.094, 11.704, 12.78], [2.738, 1.596, 12.812], [-0.025, 6.656, 12.836], [0.292, 13.492, 13.945], [-0.458, 3.313, 13.948], [2.904, 8.405, 13.9], [6.428, 2.557, 15.498], [9.29, 2.727, 15.198], [8.188, 5.141, 15.302], [7.103, 7.666, 15.184], [5.955, 10.12, 15.321], [4.908, 12.601, 15.362], [3.941, 15.116, 15.232], [5.297, 5.097, 15.216], [4.233, 7.604, 15.334], [8.88, 10.129, 15.221], [7.82, 12.691, 15.194], [6.89, 15.177, 15.224], [5.155, 1.328, 17.75], [8.089, 1.326, 17.75], [7.152, 3.865, 17.759], [6.135, 6.386, 17.715], [5.114, 8.885, 17.728], [4.086, 11.38, 17.759], [3.132, 13.899, 17.711], [10.049, 3.861, 17.733], [9.03, 6.376, 17.712], [8.008, 8.888, 17.717], [6.999, 11.417, 17.719], [6.044, 13.91, 17.744], [6.097, 2.604, 20.133], [8.999, 2.604, 20.133], [8.032, 5.117, 20.133], [7.064, 7.631, 20.133], [6.097, 10.144, 20.133], [5.129, 12.658, 20.133], [4.162, 15.172, 20.133], [5.129, 5.117, 20.133], [4.162, 7.631, 20.133], [8.999, 10.144, 20.133], [8.032, 12.658, 20.133], [7.064, 15.172, 20.133], [5.129, 1.347, 22.464], [8.032, 1.347, 22.464], [7.064, 3.86, 22.464], [6.097, 6.374, 22.464], [5.129, 8.888, 22.464], [4.162, 11.401, 22.464], [3.194, 13.915, 22.464], [9.967, 3.86, 22.464], [8.999, 6.374, 22.464], [8.032, 8.888, 22.464], [7.064, 11.401, 22.464], [6.097, 13.915, 22.464]]}, "notes_on_the_results": {"warnings": ["The ceramic's top, from which the height is taken, is at its highest N, and 0.29 Å above the bare face's. Of the atoms in its outer 1 Å, 3 of 3 N have risen by 0.24 to 0.29 Å, 1 of 9 Ti has risen by 0.10 Å, 1 of 3 Al has risen by 0.12 Å and 4 of 9 Ti have sunk by 0.15 to 0.20 Å. The rest have kept their heights within 0.1 Å."]}, "run_times": ["search of a film's placings with PET-MAD (108 atoms): 112 s on 16 vCPUs (AMD EPYC).", "r²SCAN+rVV10 relaxation of a slab, 5 runs (48 to 108 atoms): 161 to 797 s each on 16 vCPUs (Intel Xeon)."]}